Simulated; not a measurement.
{"formula": "CoMnN2", "space_group": "I-42d", "property": "magnetocrystalline anisotropy and orbital moments", "method": {"name": "r²SCAN with spin–orbit coupling, in the projected form, by second variation, summed by tetrahedra, without the spins' canting", "program": "dft", "known_error": "On 20 ferromagnetic metals in our tests, given their measured structures and orders, it had the measured easy direction for 16 and the anisotropy constant within a factor of two for 10, but another order can reverse its sign. r²SCAN has no unique form for spins that can tilt. On 60 random magnets with small cells, in the DFT code but with smearing, older PAW data and coarser k-meshes, the spin–orbit part in its multicollinear form, which we trust less, differed from the projected form's by a median of 21%, and had the other sign for 6."}, "notes": ["In the calculated order, spins are opposed in all of the Co–Mn pairs at 3.06 Å and in none of the Co–Co pairs at 3.08 Å. The real crystal's pattern can be another.", "The anisotropy is for 0 K, and includes the dipolar energy. We haven't tested the orbital moments against measurements.", "The remaining notes are on the crystal's structure and ground state.", "r²SCAN can give a metal moments that are too large, or that the real one lacks, and can choose the wrong order.", "r²SCAN puts the magnetic metals Cr, Fe and Co too low in energy beside many of their compounds, so this crystal's energy above the hull may be too high."], "values": {"anisotropy_constant_MJ_per_m3": 0.42, "anisotropy_energy_meV_per_magnetic_atom": 0.053, "easy_axis": "c", "direction_is_clear_of_the_k_point_error": true, "orbital_moments_μB": {"spins along c": {"Co": 0.071, "Mn": -0.005}, "spins along a": {"Co": 0.065, "Mn": -0.004}}}, "structure": {"cell": {"a": 4.33, "c": 8.751}, "sites": [["Co", "4a", 0, 0, 0], ["Mn", "4b", 0, 0, 0.5], ["N", "8d", 0.2638, 0.25, 0.125]], "relaxed_in": "r²SCAN", "starting_structure": "a calculated one from the Alexandria database"}, "ground_state": {"method": "r²SCAN", "program": "dft", "energy_above_hull_meV_per_atom": 52, "magnetic_order": "ferrimagnetic"}, "notes_on_the_results": {"notes": ["Spin–orbit coupling is added to the collinear state by second variation. In r²SCAN the spin moments within atomic spheres are Co 2.07, Mn −2.22, N 0.18 μB. The magnetic atoms are taken to be those of Co and Mn.", "The easy axis is c. Spins at right angles to it, along a, cost 0.053 meV per magnetic atom more, so K = 0.42 MJ/m³, to within about 0.06 from the k-points and how they are summed.", "In meV per magnetic atom, the energy along a less that along c is made of +0.0221 from spin–orbit coupling in second variation with smearing, +0.0146 from removing the smearing and +0.0167 from the dipolar fields between the atoms (without a sample's shape). Half the change in each element's spin–orbit energy is Co +0.0495, Mn −0.0251, N −0.0027. That splits what two elements cause together equally between them, and would add up to the first part if second order were exact. The shares leave out what removing the smearing adds, so they are at best a rough guide to which element causes the anisotropy.", "Orbital moments are means over a site's atoms, projected on orthogonalised (Löwdin) atomic orbitals, in second variation, and positive where parallel to the atom's spin.", "The dipolar part is summed over the spin density of the run without spin–orbit coupling. It leaves out each atom's field on itself, taking an atom to be all the points that lie nearest to it. With touching spheres as the atoms, it would be +0.0152 meV per magnetic atom, in place of +0.0167.", "In its projected form, r²SCAN sees the spin density only along the direction that is being tested, so a tilt of the spins away from that direction has no exchange field. Symmetry lets the spins cant when they lie along some of these directions. The projected form leaves out the energy of that canting, which can exceed the whole anisotropy, and reverse its sign.", "The finest k-mesh has 11,664 points. The directions' energies are summed on it by tetrahedra, which have no smearing but converge more slowly with the k-mesh. The density, the spin and orbital moments and the elements' shares have a Gaussian smearing of 0.1 eV. The PAW data and the cutoff, of 561 eV, are the defaults of the DFT code."]}, "run_times": {"this_property": ["r²SCAN single point (8 atoms, 432 k-points, spin-polarised): 36 s on 4 vCPUs (Intel Xeon).", "NumPy and SciPy, dipolar sum over the spin density: 7 s on 4 vCPUs (Intel Xeon).", "r²SCAN single point with force-theorem magnetic anisotropy, continued from the converged state, 2 runs (8 atoms, 432 k-points, spin-polarised): 5.2 min (3,456-point k-mesh for the non-self-consistent bands) and 9.7 min (11,664-point k-mesh for the non-self-consistent bands) on 4 vCPUs (Intel Xeon).", "Together these used 63 vCPU-minutes."]}}